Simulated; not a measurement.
{"material": "amorphous SiO₂/largely crystalline HfO₂ with an oxide layer of 75% Nb and 25% Ta", "family": "dipole layers between amorphous silica and largely crystalline hafnia", "design": {"dopant": "Ta", "codopant": "Nb", "share": 75}, "added_cations_1e14_per_cm2": {"Nb": 5.44, "Ta": 1.81}, "method": "Learned potentials made this structure. NEP89 quenched the two films, and PET-MAD relaxed them, and then, with every mass set to 25 u, melted the middle of the stack at 5000 K, held it at 3200 K for 4.5 ps, cooled it to 1400 K in 9 ps and then to 100 K, and relaxed it. r²SCAN at 500 eV (PAW, Γ point, dipole correction) then relaxed it for up to 12 steps, towards 0.12 eV/Å. Atoms tagged 0 stayed where the potentials put them, and those tagged 2 moved as one body. The undoped stacks' and crystalline oxides' values were calculated beforehand in the DFT code, with the same PAW files. A threshold shift is the vacuum step of a blank, which is the same stack with a layer of HfO₂, less this stack's.", "check_against_measurements": "This method missed its check: for six elements, differences between mean shifts were 0.32 V off, where 0.25 was allowed and predicting no change gives 0.44. That supports a large change's direction, and not its size. The other quantities are unchecked. No measured shift was compared for Nb.", "limits": "There is no silicon channel, gate metal or fixed charge, and the layer was put at the interface by hand. The potentials have no explicit long-range electrostatics. PET-MAD's energies favour large dipoles more than r²SCAN's do, so it probably exaggerates differences between layers. The slab's free faces can set its gap. The melt's height is fixed by an assumed volume for each oxide, which the added thickness mostly repeats.", "note": "This is one small glass. Its step scatters from glass to glass by 0.6 to 1.2 V, depending on the layer, so only the mean of many is a prediction. A state's shares are as the DFT code divides it among the atoms, and another division would give other shares.", "zero_of_the_shifts": "The blank only adds HfO₂ to HfO₂, which should shift nothing, yet its vacuum step lies 0.26 ± 0.05 V from that of the stack with no layer, for an unknown cause. So the zero of these shifts is unsure by about that much, and those from the blank were mostly more negative than the measured ones.", "threshold_shift_of_all_cells_V": {"mean": -0.292, "standard_error": 0.065, "cells": 128, "mean_from_the_stack_with_no_layer": -0.027}, "r2SCAN": {"vacuum_step_hafnia_less_silica_eV": -0.992, "slab_gap_eV": 2.85, "highest_filled_state_shares": {"Si": 0.0, "O": 0.95, "Hf": 0.05, "Nb": 0.0, "Ta": 0.0}, "lowest_empty_state_shares": {"Si": 0.01, "O": 0.31, "Hf": 0.01, "Nb": 0.66, "Ta": 0.01}, "threshold_shift_V": -0.983, "largest_force_left_eV_per_angstrom": 0.095, "dopants": {"Nb": {"effective_coordination_number": 4.85, "oxygen_bond_angstrom": 1.926, "share_of_its_oxygens_on_Si": 0.24, "share_of_its_oxygens_on_Hf": 0.36}, "Ta": {"effective_coordination_number": 5.12, "oxygen_bond_angstrom": 1.946, "share_of_its_oxygens_on_Si": 0.36, "share_of_its_oxygens_on_Hf": 0.36}}, "Si_O_Si_bridges": 43, "oxygens_on_one_Si": 10, "O_O_bonds": 0}, "structure_from_the_learned_potentials": {"cell_angstrom": [10.5, 10.5, 30.0], "elements": "Si Si O O O Si O Si Si O O Si O O Si O O O O O O Si O O Si Si Si Si O O O Si O O O O Si O Si O O O O O Si O O O Si O O Si O Si O O Si O O O Si O Si O O O O O Si O Si O O O O Hf O Hf O Hf O O Hf O Hf Hf O O Hf O O O Hf O Hf O Hf O O O Hf O Hf O Hf Hf O Hf O O O O O O O O O O O O Hf O O O O Hf Hf O O Hf O O O Hf Hf Hf O Hf O O Hf O O O O O O O O O O O O O Nb O O Nb O Nb Nb O O O O O Nb O Ta O Ta Nb", "tags": "0110110001000111101101101011110110011101111111001001001110100000110001002121111122221222211212122111112211122121112121212212121212222122211122111111111111111111111111111111", "positions_angstrom": [[5.265, 9.789, 6.333], [7.552, 5.782, 9.372], [1.747, 3.307, 14.386], [4.364, 3.748, 6.738], [8.67, 5.352, 10.498], [2.634, 4.673, 14.073], [2.082, 4.79, 7.388], [4.171, 7.804, 8.346], [0.012, 1.104, 7.06], [3.387, 9.724, 12.094], [4.382, 6.175, 8.065], [0.307, 8.926, 6.068], [2.952, 1.602, 7.543], [7.932, 7.096, 14.972], [9.332, 8.288, 11.473], [9.006, 1.279, 12.487], [8.233, 3.716, 12.907], [5.263, 8.869, 7.71], [9.933, 3.126, 11.035], [10.126, 9.651, 11.672], [6.665, 4.502, 8.858], [3.681, 8.258, 11.472], [1.809, 2.938, 9.271], [0.81, 10.486, 6.171], [10.306, 0.338, 12.725], [8.231, 9.89, 6.305], [1.128, 6.48, 12.291], [6.559, 7.254, 11.754], [3.453, 4.439, 12.705], [1.29, 0.933, 12.395], [0.596, 0.721, 8.558], [8.569, 2.632, 11.739], [3.985, 1.938, 15.849], [3.448, 6.298, 5.697], [4.139, 8.991, 5.407], [7.772, 8.341, 11.924], [2.73, 0.642, 11.7], [7.401, 2.49, 10.585], [2.056, 1.378, 8.876], [3.395, 7.252, 15.988], [9.413, 8.065, 9.881], [10.156, 7.192, 12.38], [6.553, 6.78, 10.189], [3.672, 4.739, 15.361], [10.117, 4.602, 10.43], [3.701, 1.841, 12.131], [1.498, 8.148, 5.277], [10.365, 4.466, 8.864], [1.802, 7.539, 16.194], [6.758, 9.815, 5.646], [2.825, 8.132, 7.488], [6.17, 3.23, 9.774], [8.307, 6.558, 8.157], [2.994, 7.885, 5.88], [3.925, 8.179, 9.88], [2.708, 0.57, 10.078], [4.469, 3.237, 12.326], [8.932, 0.849, 6.696], [7.222, 2.246, 18.802], [9.318, 9.075, 5.379], [3.603, 5.219, 6.958], [0.397, 2.699, 6.949], [4.455, 2.186, 7.344], [5.073, 0.924, 6.507], [5.195, 3.713, 10.973], [0.843, 5.322, 11.187], [5.297, 2.321, 8.743], [10.45, 8.149, 7.486], [1.056, 3.74, 8.058], [5.08, 7.777, 12.141], [9.045, 8.014, 8.316], [8.076, 9.159, 7.738], [2.049, 5.722, 24.663], [5.579, 1.909, 20.766], [9.044, 5.722, 24.66], [9.258, 8.695, 19.348], [6.126, 10.489, 18.666], [3.78, 6.056, 20.598], [8.507, 0.101, 18.869], [7.258, 0.727, 20.484], [9.037, 2.913, 24.719], [2.043, 0.472, 24.669], [0.295, 1.764, 24.297], [0.299, 0.51, 22.714], [8.966, 3.373, 19.381], [9.051, 9.601, 23.2], [9.049, 0.474, 24.671], [0.294, 3.237, 22.911], [3.796, 7.012, 24.296], [9.704, 5.04, 15.04], [5.52, 7.155, 20.689], [5.546, 8.162, 24.723], [7.306, 6.119, 20.622], [5.542, 0.472, 24.656], [2.008, 8.708, 19.359], [7.304, 0.505, 22.713], [2.047, 4.35, 23.192], [9.099, 4.655, 21.051], [2.042, 4.644, 20.991], [2.04, 1.9, 20.873], [5.532, 3.413, 19.324], [5.602, 9.805, 21.047], [9.042, 4.348, 23.194], [7.282, 5.758, 22.713], [0.29, 6.066, 20.607], [3.768, 0.842, 20.594], [8.884, 1.926, 20.853], [5.539, 4.352, 23.196], [2.049, 2.914, 24.72], [9.012, 7.167, 20.776], [2.046, 8.164, 24.721], [2.026, 9.889, 21.094], [3.682, 4.921, 18.885], [3.673, 9.906, 19.166], [7.301, 8.483, 22.911], [0.433, 9.995, 19.141], [5.542, 5.72, 24.674], [9.045, 9.824, 21.091], [3.784, 0.503, 22.708], [0.215, 4.813, 18.995], [5.547, 9.594, 23.192], [5.539, 2.912, 24.72], [2.138, 7.192, 20.803], [3.797, 8.479, 22.903], [3.817, 7.37, 18.704], [3.791, 1.763, 24.289], [1.97, 3.352, 19.394], [3.793, 3.226, 22.895], [5.382, 4.602, 21.007], [7.296, 7.012, 24.297], [0.299, 8.483, 22.901], [0.301, 5.76, 22.708], [7.289, 3.232, 22.901], [0.226, 0.821, 20.636], [0.299, 7.016, 24.291], [2.048, 9.6, 23.194], [3.8, 5.756, 22.712], [5.384, 8.733, 19.314], [9.37, 8.611, 17.089], [8.78, 6.155, 17.392], [7.292, 1.766, 24.292], [9.051, 8.162, 24.723], [1.72, 3.482, 17.27], [1.355, 0.744, 16.243], [6.924, 9.396, 16.473], [3.741, 2.334, 19.076], [10.26, 10.321, 14.245], [7.244, 4.724, 19.235], [7.318, 7.914, 18.914], [6.93, 6.039, 12.74], [0.346, 7.467, 19.142], [5.842, 6.697, 17.01], [9.293, 3.435, 17.32], [6.874, 4.578, 15.249], [2.199, 2.344, 15.941], [0.853, 8.2, 15.057], [1.599, 5.861, 13.729], [8.049, 5.218, 14.063], [1.654, 8.81, 17.224], [7.657, 7.633, 16.673], [7.478, 0.567, 17.296], [6.682, 1.896, 16.09], [1.316, 6.099, 16.761], [0.254, 2.296, 19.235], [2.355, 7.394, 11.801], [5.41, 3.025, 13.633], [4.198, 5.94, 17.148], [5.223, 4.087, 17.22], [10.146, 5.019, 16.928], [9.126, 0.516, 16.424], [0.111, 9.771, 16.033], [5.507, 3.166, 15.552]]}, "structure_after_r2SCAN": {"cell_angstrom": [10.5, 10.5, 30.0], "elements": "Si Si O O O Si O Si Si O O Si O O Si O O O O O O Si O O Si Si Si Si O O O Si O O O O Si O Si O O O O O Si O O O Si O O Si O Si O O Si O O O Si O Si O O O O O Si O Si O O O O Hf O Hf O Hf O O Hf O Hf Hf O O Hf O O O Hf O Hf O Hf O O O Hf O Hf O Hf Hf O Hf O O O O O O O O O O O O Hf O O O O Hf Hf O O Hf O O O Hf Hf Hf O Hf O O Hf O O O O O O O O O O O O O Nb O O Nb O Nb Nb O O O O O Nb O Ta O Ta Nb", "tags": "0110110001000111101101101011110110011101111111001001001110100000110001002121111122221222211212122111112211122121112121212212121212222122211122111111111111111111111111111111", "positions_angstrom": [[5.265, 9.789, 6.333], [7.522, 5.802, 9.361], [1.461, 3.311, 14.352], [4.364, 3.748, 6.738], [8.629, 5.383, 10.491], [2.398, 4.634, 14.022], [2.082, 4.79, 7.388], [4.171, 7.804, 8.346], [0.012, 1.104, 7.06], [3.292, 9.712, 12.103], [4.382, 6.175, 8.065], [0.307, 8.926, 6.068], [2.952, 1.602, 7.543], [7.612, 7.108, 14.978], [9.277, 8.337, 11.453], [8.933, 1.327, 12.505], [8.087, 3.724, 12.954], [5.263, 8.869, 7.71], [9.848, 3.177, 11.072], [10.028, 9.721, 11.645], [6.665, 4.502, 8.858], [3.628, 8.265, 11.463], [1.809, 2.936, 9.271], [0.81, 10.486, 6.171], [10.227, 0.382, 12.72], [8.231, 9.89, 6.305], [1.055, 6.515, 12.264], [6.506, 7.277, 11.718], [3.211, 4.387, 12.647], [1.223, 0.951, 12.382], [0.596, 0.721, 8.558], [8.482, 2.681, 11.776], [3.64, 1.986, 15.814], [3.448, 6.298, 5.697], [4.139, 8.991, 5.407], [7.716, 8.357, 11.895], [2.66, 0.634, 11.691], [7.318, 2.523, 10.624], [2.056, 1.378, 8.876], [3.04, 7.274, 15.934], [9.397, 8.086, 9.872], [10.117, 7.265, 12.346], [6.511, 6.811, 10.148], [3.424, 4.748, 15.306], [10.067, 4.624, 10.42], [3.651, 1.82, 12.09], [1.498, 8.148, 5.277], [10.365, 4.466, 8.864], [1.448, 7.526, 16.194], [6.758, 9.815, 5.646], [2.825, 8.132, 7.488], [6.113, 3.262, 9.79], [8.307, 6.558, 8.157], [2.994, 7.885, 5.88], [3.886, 8.193, 9.869], [2.678, 0.547, 10.072], [4.318, 3.264, 12.287], [8.932, 0.849, 6.696], [6.838, 2.277, 18.774], [9.318, 9.075, 5.379], [3.603, 5.219, 6.958], [0.397, 2.699, 6.949], [4.455, 2.186, 7.344], [5.073, 0.924, 6.507], [5.085, 3.752, 10.952], [0.783, 5.362, 11.162], [5.297, 2.321, 8.743], [10.45, 8.149, 7.486], [1.056, 3.74, 8.058], [5.038, 7.815, 12.12], [9.045, 8.014, 8.316], [8.076, 9.159, 7.738], [1.636, 5.763, 24.643], [5.194, 1.934, 20.735], [8.632, 5.763, 24.64], [8.871, 8.725, 19.321], [5.777, 10.485, 18.613], [3.391, 6.077, 20.584], [8.166, 0.181, 18.845], [6.872, 0.757, 20.466], [8.625, 2.954, 24.699], [1.631, 0.512, 24.649], [-0.117, 1.804, 24.277], [-0.113, 0.551, 22.694], [8.567, 3.404, 19.369], [8.638, 9.642, 23.18], [8.637, 0.514, 24.651], [-0.118, 3.277, 22.891], [3.384, 7.053, 24.275], [9.471, 5.115, 15.055], [5.128, 7.187, 20.663], [5.133, 8.203, 24.702], [6.918, 6.157, 20.608], [5.129, 0.512, 24.636], [1.626, 8.734, 19.352], [6.892, 0.546, 22.693], [1.635, 4.39, 23.172], [8.7, 4.703, 21.024], [1.644, 4.678, 20.978], [1.642, 1.931, 20.857], [5.144, 3.439, 19.308], [5.214, 9.837, 21.014], [8.629, 4.388, 23.174], [6.87, 5.799, 22.693], [-0.098, 6.105, 20.602], [3.374, 0.875, 20.58], [8.478, 1.973, 20.843], [5.127, 4.393, 23.176], [1.636, 2.955, 24.7], [8.616, 7.209, 20.757], [1.634, 8.205, 24.701], [1.616, 9.925, 21.068], [3.282, 4.938, 18.864], [3.297, 9.932, 19.158], [6.888, 8.523, 22.89], [0.053, 10.022, 19.104], [5.129, 5.761, 24.654], [8.637, 9.865, 21.058], [3.372, 0.544, 22.688], [-0.146, 4.84, 18.997], [5.135, 9.634, 23.172], [5.126, 2.953, 24.7], [1.758, 7.225, 20.789], [3.385, 8.519, 22.882], [3.434, 7.384, 18.671], [3.379, 1.804, 24.269], [1.582, 3.376, 19.388], [3.381, 3.267, 22.875], [4.97, 4.627, 20.986], [6.883, 7.052, 24.277], [-0.113, 8.523, 22.88], [-0.112, 5.8, 22.688], [6.876, 3.273, 22.881], [-0.177, 0.849, 20.607], [-0.113, 7.057, 24.271], [1.636, 9.641, 23.174], [3.388, 5.796, 22.691], [4.997, 8.759, 19.293], [9.006, 8.635, 17.098], [8.453, 6.196, 17.4], [6.879, 1.806, 24.271], [8.639, 8.203, 24.703], [1.384, 3.492, 17.245], [1.014, 0.748, 16.343], [6.583, 9.406, 16.434], [3.352, 2.352, 19.067], [10.163, 10.371, 14.236], [6.848, 4.76, 19.225], [6.934, 7.938, 18.876], [6.823, 6.037, 12.686], [-0.04, 7.5, 19.14], [5.458, 6.718, 16.98], [8.938, 3.486, 17.306], [6.608, 4.59, 15.274], [1.848, 2.334, 15.929], [0.422, 8.13, 15.102], [1.435, 5.888, 13.718], [7.817, 5.222, 14.099], [1.309, 8.813, 17.212], [7.282, 7.66, 16.665], [7.131, 0.594, 17.279], [6.32, 1.925, 16.095], [1.06, 6.087, 16.84], [-0.145, 2.329, 19.226], [2.328, 7.371, 11.791], [5.212, 3.099, 13.627], [3.812, 5.971, 17.134], [4.876, 4.129, 17.227], [9.818, 5.062, 16.963], [8.748, 0.493, 16.333], [-0.218, 9.775, 16.049], [5.185, 3.229, 15.548]]}, "run_times": ["melt and quench of 2 cells with the learned potential PET-MAD, 64 runs (172 atoms): 2,526 to 6,703 s each on 4 vCPUs (AMD EPYC, Intel Xeon).", "r²SCAN relaxation, 128 runs (172 atoms): 105 to 1,336 s each on 16 vCPUs (AMD EPYC, Intel Xeon).", "HSE06 single point, 4 runs (172 atoms): 536 to 884 s each on 16 vCPUs (AMD EPYC)."]}